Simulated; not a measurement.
{"formula": "K2NaUTe4", "space_group": "P2/m", "property": "magnetic ground state among collinear orders", "method": {"name": "r²SCAN+rVV10", "program": "dft", "known_error": "On compounds of Ce, Yb and the actinides in our tests, it told rightly whether a magnet has a net moment or is an antiferromagnet in 29 of 41, and gave moments to 30 of 43 that have no magnetic order. Its competing phases and elements may have used any of our builds. Put on one zero, their energies agreed within 0.13 meV per atom in nine of ten, but about one magnetic run in fifty ended in another state."}, "notes": ["The moments are spins alone, and a site's is that within a sphere whose radius is about 0.4 of its atom's shortest bond.", "A label such as Te1 counts that element's sites, in the structure's order.", "The values with spin–orbit coupling rest on a further run, with no atom moved and the spins started along c. All the others leave it out. A small change in an actinide's spin doesn't show that the coupling matters little.", "A partly filled 5f shell has several states in r²SCAN, and a calculation can end in one that is up to 0.1 eV per atom above the lowest, with another gap and another ranking of the magnetic orders.", "The moments on uranium are the spins alone, without the orbital moment, which opposes the spin and is usually as large or larger. The real moments on uranium, and their order, may be quite different, or they may vanish.", "The fillings of the 5f orbitals in these states weren't compared, so some of the difference between them may not be a coupling of the spins."], "caution": "Some of these results are doubtful; see the notes after them.", "values": {"magnetic_order": "antiferromagnetic", "kind_of_order_is_decided_in_this_method": true, "net_moment_μB_per_formula_unit": 0.0, "site_moments_μB": {"U": [1.72, -1.72], "Te1": [0.11, -0.11]}, "with_spin_orbit": {"sizes_of_spin_moments_μB": {"U": 1.55}}, "without_it_on_the_same_k_points": {"sizes_of_spin_moments_μB": {"U": 1.72}}, "list_of_orders": [{"order": "the ground state's order (spins opposed in all of the U–U pairs at 4.58 Å, none at 7.84 Å and none at 8.36 Å)", "energy_meV_per_magnetic_atom": -24}, {"order": "spins opposed in all of the U–U pairs at 4.58 Å, none at 7.84 Å and all at 8.36 Å", "energy_meV_per_magnetic_atom": -23}, {"order": "spins opposed in all of the U–U pairs at 4.58 Å, all at 7.84 Å and none at 8.36 Å", "energy_meV_per_magnetic_atom": -18.9}, {"order": "spins opposed in all of the U–U pairs at 4.58 Å, all at 7.84 Å and all at 8.36 Å", "energy_meV_per_magnetic_atom": -16.7}, {"order": "parallel spins", "energy_meV_per_magnetic_atom": 0}]}, "structure": {"cell": {"a": 7.835, "b": 4.571, "c": 8.368, "beta": 107.71}, "sites": [["K", "1a", 0, 0, 0], ["K", "1e", 0.5, 0.5, 0], ["Na", "1f", 0, 0.5, 0.5], ["U", "1g", 0.5, 0, 0.5], ["Te", "2m", 0.2615, 0, 0.7098], ["Te", "2n", 0.2791, 0.5, 0.2932]], "relaxed_in": "r²SCAN+rVV10", "starting_structure": "a calculated one from the Alexandria database"}, "ground_state": {"method": "r²SCAN+rVV10", "program": "dft", "energy_above_hull_meV_per_atom": 46}, "notes_on_the_results": {"notes": ["By their coarse meshes of k-points, the list's energies can be several meV off.", "Spins are opposed in all of the U–U pairs at 4.57 Å. The spins form alternating (010) layers, 4.6 Å apart.", "This is the lowest state found from nine collinear starts. The list's distances and energies, per U, are from rougher runs with fewer k-points, on the structure relaxed from parallel spins. With the two compared states relaxed and with the full k-points, this state lies 24 meV per U below parallel spins. The list leaves out further states, from −7.6 up.", "In r²SCAN+rVV10, a gap as narrow as this crystal's is often half the real one, or less."]}}